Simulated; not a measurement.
{"formula": "Sc3PtN", "space_group": "Cmcm", "property": "magnetic ground state among collinear orders", "method": {"name": "r²SCAN", "program": "dft", "known_error": "On metals with no moment on V to Ni or in an f shell in our tests, it told rightly whether a magnet has a net moment or is an antiferromagnet in 4 of 7, gave moments to 7 of 18 that have no magnetic order, and made weak magnets' moments several times too large. Its competing phases and elements may have used any of our builds. Put on one zero, their energies agreed within 0.13 meV per atom in nine of ten, but about one magnetic run in fifty ended in another state."}, "notes": ["The moments are spins alone, and a site's is that within a sphere whose radius is about 0.4 of its atom's shortest bond.", "A label such as Sc1 counts that element's sites, in the structure's order."], "caution": "Some of these results are doubtful; see the notes after them.", "values": {"magnetic_order": "antiferromagnetic", "kind_of_order_is_decided_in_this_method": false, "net_moment_μB_per_formula_unit": 0.0, "site_moments_μB": {"Sc1": [0.08, -0.08], "Sc2": [0.05, -0.05]}, "list_of_orders": [{"order": "the ground state's order (spins opposed in all of the Sc2–Sc2 pairs at 3.12 Å, all of the Sc1–Sc1 pairs at 4.45 Å and all of the Sc2–Sc2 pairs at 4.55 Å)", "energy_meV_per_magnetic_atom": -0.6}, {"order": "spins opposed in none of the Sc2–Sc2 pairs at 3.12 Å, half of the Sc1–Sc1 pairs at 4.45 Å and none of the Sc2–Sc2 pairs at 4.55 Å", "energy_meV_per_magnetic_atom": -0.5}, {"order": "parallel spins", "energy_meV_per_magnetic_atom": 0}]}, "structure": {"cell": {"a": 3.324, "b": 11.658, "c": 8.529}, "sites": [["Sc", "4c", 0, 0.0525, 0.25], ["Sc", "8f", 0, 0.373, 0.0558], ["Pt", "4c", 0, 0.7441, 0.25], ["N", "4a", 0, 0, 0]], "relaxed_in": "r²SCAN", "starting_structure": "a calculated one from the Alexandria database"}, "ground_state": {"method": "r²SCAN", "program": "dft", "energy_above_hull_meV_per_atom": 99}, "notes_on_the_results": {"notes": ["By their coarse meshes of k-points, the list's energies can be several meV off.", "The magnetic order is undecided, since the lowest states are too close to rank with confidence. One of them has a net moment of 0.5 μB per formula unit, and the values are for another. Spins are opposed in all of the Sc2–Sc2 pairs at 3.11 Å and in none of the Sc1–Sc2 pairs at 3.14 Å. The pairs that N bridges at over 140° are Sc–N–Sc at 4.44 Å (180°) and 4.55 Å (180°), all opposed. Each spin is spread over several atoms or lies between them. The spin density's absolute value adds up to 0.65 μB per formula unit, and the moments within atomic spheres, without their signs, to 0.17. The state that counts as parallel spins has a net moment of 0.55 μB per formula unit, though part of that state's own spin density is opposed, so that its absolute value adds up to 0.73. DFT often gives a metal weak moments that the real one lacks, so this one's may not be real.", "This is the lowest state found from 15 collinear starts. The list's distances and energies, per Sc, are from rougher runs with fewer k-points, on the structure relaxed from parallel spins. With the two compared states relaxed and with the full k-points, this state lies 0.4 meV per Sc below parallel spins. Most of the moment lies outside the spheres of the atoms that count as magnetic, so these energies aren't couplings between those atoms' spins. The list leaves out the starts that lost their opposed spins, or that were compared only on other k-points.", "Its bands and formation energy have no values with spin–orbit coupling, since the run with it ended with other moments than the run without, which may or may not be the coupling's doing."]}}